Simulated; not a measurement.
{"formula": "ZnMoO4", "space_group": "C2/c", "property": "dielectric response", "method": {"name": "r²SCAN perturbation theory for the field, and r²SCAN+rVV10 finite displacements for the vibrations, at 0 K", "program": "dft", "known_error": "In our tests against measurements, in r²SCAN, electronic permittivities under 5, in transition metals' compounds, were typically 10% off (4 crystals), and static ones under 20 were 4% off (85, mostly measured at room temperature)."}, "notes": ["The indices and the reflectance, at normal incidence, hold well below the gap and above the vibrations, and the polarisability is by Clausius and Mossotti's relation. A single permittivity is a mean over directions, and the single index and the reflectance follow from the mean electronic permittivity. The principal indices are listed lowest first, and the birefringence is their spread.", "Tensors have x along a and y in the plane of a and b, and a Born tensor is that of the atom at its site's listed position, with a row for each direction of the field. An element's sites are numbered in the structure's order.", "The listed frequencies are harmonic, at Γ and transverse, with each degenerate set given once. Stability away from Γ wasn't calculated.", "The remaining notes are on the crystal's structure and ground state.", "The gap in r²SCAN+rVV10 is typically 20 to 30% too narrow, by our tests."], "caution": "The crystal's structure or ground state is in some doubt; see the notes after the results.", "values": {"static_permittivity": 15.2, "electronic_permittivity": 4.64, "ionic_permittivity": 10.5, "refractive_index": 2.15, "principal_refractive_indices": [1.943, 2.184, 2.32], "birefringence": 0.376, "reflectance_below_the_gap": 0.134, "electronic_polarisability_Å3_per_formula_unit": 9.17, "static_permittivity_tensor": [[20.3, 0, -4.6], [0, 7.05, 0], [-4.6, 0, 18.1]], "electronic_permittivity_tensor": [[5.1, 0, -0.3], [0, 3.78, 0], [-0.3, 0, 5.05]], "born_charges_e": [{"site": "Zn", "mean": 2.59, "tensor": [[3.22, 0, 0.04], [0, 1.58, 0], [0.33, 0, 2.96]]}, {"site": "Mo", "mean": 5.37, "tensor": [[5.86, 0, -0.81], [0, 4.33, 0], [-1.25, 0, 5.92]]}, {"site": "O1", "mean": -2.17, "tensor": [[-1.56, 0.61, 0.39], [0.28, -1.39, -0.64], [0.28, -0.8, -3.56]]}, {"site": "O2", "mean": -1.81, "tensor": [[-2.98, 0.94, -0.01], [0.99, -1.57, 0], [0.18, 0.13, -0.88]]}], "infrared_active_frequencies_cm-1": [97, 136, 171, 200, 217, 296, 361, 366, 408, 428, 490, 613, 698, 822, 880], "permittivity_that_each_adds": [0.43, 2.44, 3.22, 0.02, 1.66, 0.02, 0.04, 0.42, 0.23, 0.07, 0.07, 1.17, 0.24, 0.45, 0.05], "other_optical_frequencies_cm-1": [74, 97, 145, 158, 163, 216, 223, 337, 338, 342, 392, 448, 463, 474, 717, 730, 825, 903], "highest_polar_longitudinal_frequency_cm-1": 940}, "measured": ["Measured on ZnMoO4 (P2/c): highest zone-centre phonon 878 cm⁻¹ (powder, FT-Raman).", "Measured on ZnMoO4 (P-1): static permittivity 8.67 (ceramic, microwave frequency)."], "structure": {"cell": {"a": 6.372, "b": 12.316, "c": 4.742, "beta": 131.13}, "sites": [["Zn", "4e", 0, 0.1084, 0.25], ["Mo", "4e", 0, 0.5959, 0.25], ["O", "8f", 0.2309, 0.4558, 0.2437], ["O", "8f", 0.2248, 0.3205, 0.7548]], "relaxed_in": "r²SCAN+rVV10", "starting_structure": "a calculated one from the Alexandria database"}, "ground_state": {"method": "r²SCAN+rVV10", "program": "dft", "energy_above_hull_meV_per_atom": 49, "magnetic_order": "none"}, "notes_on_the_results": {"notes": ["Light that passes straight through the layers has indices of 2.184 and 2.320, which differ by 0.135.", "For a field straight across the layers the static permittivity is 7.05. Of the 10.5 that the ions add to the mean permittivity, 3.22 comes from the vibration at 171 cm⁻¹ (kinetic energy 59% O and 40% Zn), 2.44 from that at 136 cm⁻¹ (55% O and 40% Zn) and 1.66 from that at 217 cm⁻¹ (59% O and 32% Mo). The lowest vibration that adds 0.1 or more is at 97 cm⁻¹ (64% Zn, 24% Mo and 12% O), and adds 0.43. The polar vibrations' mean frequency, weighted by what each adds and taken over inverse squares, is 178 cm⁻¹.", "The lowest optical vibration's kinetic energy is 46% Mo, 37% Zn and 17% O, and the highest one's 91% O.", "The structure's symmetry forbids piezoelectricity.", "The remaining notes are on the crystal's structure and ground state.", "The crystal lies 49 meV per atom above another structure of this formula, one from the Materials Project in space group P2/c.", "Another structure of this formula, a measured one (COD 1528282) in space group P-1, lies 12 meV per atom below the crystal."]}, "run_times": {"this_property": ["r²SCAN+rVV10 finite-difference Γ-point phonons with their ground state (12 atoms, 75 k-points): 65 s on 16 vCPUs (Intel Xeon).", "r²SCAN DFPT permittivity and Born charges with their ground state (12 atoms, 75 k-points, further k-points of its own for the field's response): 10 s on 16 vCPUs (Intel Xeon).", "Together these used 20 vCPU-minutes."]}}